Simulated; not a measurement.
{"formula": "Hf3Rh2CuZn3", "space_group": "P-62m", "property": "optical response and colour of a metal", "method": {"name": "r²SCAN", "program": "dft", "known_error": "In our tests on 21 metals, its reflectance near 633 nm missed the measured one by 4 percentage points in the median, but by 19 to 28 in copper, TiN and AuAl₂, and in an earlier test by 38 in VN."}, "notes": ["The spectrum is that of independent particles, without local fields or spin–orbit coupling. The free electrons' damping isn't calculated, but taken as 0.1 eV. The transitions between bands are smeared by 0.1 eV, and their lifetimes, which would smooth peaks and dips, are left out.", "A reflectance is a flat surface's at normal incidence, and the colour is that of its mirror reflection in daylight. They and ε are means over polarisations. The film is free-standing and has that mean ε, and the sunlight is AM1.5G. The sphere is far smaller than the wavelength, and a value for a range is a mean over photon energy.", "The lowest plasmon is taken as the first energy at which ε₁ rises through zero with an ε₂ under 2, or under 5 if that zero is sharp. The strongest peak of energy loss can lie far higher. Over 8 eV ε₁ often grazes zero, so the plasmon can be many eV wide, and another zero could have counted. Its energy hasn't been tested against measurement."], "values": {"unscreened_plasma_energy_of_free_electrons_eV": 3.39, "least_unscreened_plasma_energy_over_polarisations_eV": 2.59, "polarisation_of_plasmon_and_onset": "along c", "lowest_plasmon_eV": 14.46, "interband_onset_eV": null, "reflectance_percent": {"450 nm": 54, "550 nm": 50, "633 nm": 52, "650 nm": 53}, "permittivity_at_633_nm": {"ε1": 0.27, "ε2": 18}, "interband_ε2": {"0.5 eV": 116, "0.75 eV": 66, "1 eV": 39, "1.25 eV": 27, "1.5 eV": 22, "2 eV": 18, "3 eV": 14, "5 eV": 8.4}, "colour_CIELAB": {"L*": 77, "a*": 1, "b*": -1, "C*": 2}, "sunlight_absorbed_by_an_opaque_piece_percent": 40, "daylight_through_a_10_nm_film_percent": 25, "width_of_hyperbolic_range_eV": 0.0, "absorption_of_a_small_sphere_in_water_um2_per_um3": {"400 to 700 nm": 15, "700 to 1350 nm": 5.5}, "mean_interband_ε2_from_800_to_2500_nm": 49}, "structure": {"cell": {"a": 7.175, "c": 3.262}, "sites": [["Hf", "3f", 0.4037, 0, 0], ["Rh", "2d", "1/3", "2/3", 0.5], ["Cu", "1a", 0, 0, 0], ["Zn", "3g", 0.7423, 0, 0.5]], "relaxed_in": "r²SCAN", "starting_structure": "a calculated one from the Alexandria database"}, "ground_state": {"method": "r²SCAN", "program": "dft", "energy_above_hull_meV_per_atom": 12, "magnetic_order": "none"}, "notes_on_the_results": {"notes": ["The free electrons' plasma energy is 3.39 eV (2.6 across c and 4.6 along c). The plasmon is given for light polarised along c, where the crystal conducts best. That polarisation's ε₁ first rises through zero at 2.51 eV, but with an ε₂ of 14 that is too damped to count as a plasmon. The lowest zero that is sharp, or has little loss, is the plasmon at 14.46 eV.", "For light polarised along c, the ε₂ of the transitions between bands is already over 1 at 0.3 eV, the lowest energy that is looked at, so no onset is given. A clear window, in which it stays under 1 just above the plasmon, is looked for only where the plasmon lies under 5 eV.", "At 633 nm, by axis, ε is 1.5 + 20i across c and −2.1 + 16i along c.", "The absorption of a small sphere of it in water has no strong, clear peak between 0.5 and 5 eV, but rises to 60 μm² per μm³ by 5 eV. The sphere's plasmon needs ε₁ near −3.5 and a small ε₂.", "From 2.92 eV to 4.50 eV, ε₁ is negative for one polarisation and positive for another, and that is the widest of several such stretches. But to count as hyperbolic it has to be larger in size than ε₂ in both, and no such range is 0.05 eV wide. Within that stretch it comes nearest at 3.16 eV, where ε is −1.8 + 15i across c and 1.8 + 14i along c."]}, "run_times": {"this_property": ["r²SCAN single point with independent-particle optics (9 atoms, 468 k-points, 154 bands, k·p interpolation between the k-points): 2.0 min on 4 vCPUs (AMD EPYC)."]}}